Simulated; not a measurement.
{"formula": "Zn(NO3)2", "space_group": "Pa-3", "property": "spin–orbit splittings at the band edges", "method": {"name": "r²SCAN with spin–orbit coupling", "program": "dft", "known_error": "In our tests on 11 semiconductors with no atom heavier than tellurium, r²SCAN's split-off energies were typically 5% under the measured ones (in Carrier and Wei, arXiv:cond-mat/0403409), while its gaps are usually too narrow, and its spin splittings have had only one test against measurement (Sakano et al., arXiv:1205.3005)."}, "notes": ["The bands, and so the gap, were made self-consistent with spin–orbit coupling, with no atom moved.", "The crystal has an inversion, which with time reversal keeps every level twofold, so no band's spins are split.", "Coordinates of k are in the reciprocal axes of the conventional cell.", "The remaining notes are on the crystal's structure and ground state.", "The gap in r²SCAN is typically 20 to 30% too narrow, by our tests."], "caution": "The crystal's structure or ground state is in some doubt; see the notes after the results.", "structure": {"cell": {"a": 7.483}, "sites": [["Zn", "4a", 0, 0, 0], ["N", "8c", 0.3232, 0.3232, 0.3232], ["O", "24d", 0.0561, 0.7081, 0.3173]], "relaxed_in": "r²SCAN", "starting_structure": "a calculated one from the Materials Project"}, "values": {"r²SCAN_gap_without_the_coupling_eV": 3.98, "r²SCAN_gap_with_the_coupling_eV": 3.98, "valence_top_at": "Γ", "conduction_bottom_at": "near k = (0.25, 0.25, 0.25)", "valence_split_off_energy_eV": 0.003, "valence_spin_splitting_meV": 0, "valence_spin_splitting_coefficient_α_eV_Å": 0, "conduction_spin_splitting_meV": 0, "conduction_spin_splitting_coefficient_α_eV_Å": 0}, "ground_state": {"method": "r²SCAN", "program": "dft", "energy_above_hull_meV_per_atom": 6, "magnetic_order": "none"}, "notes_on_the_results": {"notes": ["Without the coupling, the valence edge at Γ is a threefold level. With it, the edge there is twofold, counting spins, and a fourfold level lies 3.1 meV lower, which is the split-off energy. The coupling has the reverse of its sign in p orbitals, so papers often give this energy a minus sign.", "Without the coupling, the conduction edge isn't a threefold level that lies clear of the other bands, so it gets no split-off energy.", "The remaining notes are on the crystal's structure and ground state.", "The crystal lies 6 meV per atom above another structure of this formula, one built by analogy with a form of CoN₂O₆, in space group R-3."]}, "run_times": {"this_property": ["r²SCAN+SOC single point with band energies (36 atoms, 3×3×3 k-mesh, with a search for the band edges over many further k-points): 15 s on 16 vCPUs (AMD EPYC)."]}}